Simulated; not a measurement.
{"formula": "NaZnAsO4", "space_group": "P6_3", "property": "band gap", "method": {"name": "HSE06, without phonons or spin–orbit coupling, but for the values that name the coupling", "program": "dft", "known_error": "In our tests on crystals other than halides to which it gave 4 to 6 eV, HSE06 missed 14 measured band gaps by 0.4 eV on average, nearly always too narrow, and 28 edges of absorption by as much, either way."}, "caution": "The crystal's structure or ground state is in some doubt; see the notes after the results.", "structure": {"cell": {"a": 8.976, "c": 8.203}, "sites": [["Na", "2a", 0, 0, 0], ["Na", "2b", "1/3", "2/3", 0.0115], ["Na", "2b", "1/3", "2/3", 0.4269], ["Zn", "6c", 0.0154, 0.3392, 0.3057], ["As", "6c", 0.028, 0.3417, 0.6991], ["O", "6c", 0.0996, 0.5703, 0.2212], ["O", "6c", 0.0969, 0.8749, 0.2058], ["O", "6c", 0.1317, 0.3957, 0.5186], ["O", "6c", 0.1836, 0.412, 0.8439]], "relaxed_in": "r²SCAN", "starting_structure": "a calculated one from the Materials Project"}, "values": {"band_gap_eV": 4.96, "gap_type": "direct", "valence_top_at": "Γ", "conduction_bottom_at": "Γ", "least_direct_gap_eV": 4.96, "band_gap_with_spin_orbit_eV": 4.96}, "ground_state": {"method": "r²SCAN", "program": "dft", "energy_above_hull_meV_per_atom": 0, "band_gap_eV": 3.66, "magnetic_order": "none"}, "notes_on_the_results": {"notes": ["Spin–orbit coupling doesn't change the gap in r²SCAN on this structure, and so is taken not to change HSE06's.", "The remaining notes are on the crystal's structure and ground state.", "The crystal's relaxation moved far from the starting structure."]}, "run_times": {"this_property": ["HSE06 single point with band energies (42 atoms, 3×3×3 k-mesh, bands at 4 k-points): 62 s on 32 vCPUs (AMD EPYC).", "r²SCAN+SOC single point with band energies (42 atoms, 3×3×3 k-mesh, with a search for the band edges over many further k-points): 2.6 min on 16 vCPUs (AMD EPYC).", "Together these used 74 vCPU-minutes.", "Of these, the runs added for a study of the band edges with spin–orbit coupling (methods run: r²SCAN+SOC) used 41 vCPU-minutes.", "A calculation may also rest on runs that weren't added for it."]}}